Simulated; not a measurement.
{"formula": "Ca2NF", "space_group": "R3m", "property": "electric field gradients and quadrupole couplings", "method": {"name": "r²SCAN", "program": "dft", "known_error": "In our tests on 74 crystals, 83 quadrupole couplings of various elements lay typically 10% from the measured ones, and within 25% four times in five, though small ones can be far off."}, "notes": ["The gradients are for atoms at rest. Vzz is the tensor's principal value of largest size. A coupling is the size of eQVzz/h, for the isotope's tabulated quadrupole moment Q (Stone, IAEA, INDC(NDS)-0833, 2021). A site's number counts its element's sites in the structure's order.", "The remaining notes are on the crystal's structure and ground state.", "The gap in r²SCAN is typically 20 to 30% too narrow, by our tests."], "caution": "The crystal's structure or ground state is in some doubt; see the notes after the results.", "structure": {"cell": {"a": 3.468, "c": 18.011}, "sites": [["Ca", "3a", 0, 0, 0], ["Ca", "3a", 0, 0, 0.1921], ["N", "3a", 0, 0, 0.5953], ["F", "3a", 0, 0, 0.4223]], "relaxed_in": "r²SCAN", "starting_structure": "a calculated one from the Alexandria database"}, "values": {"sites": {"Ca1": {"Vzz_1e21_V_per_m2": 2.22, "asymmetry": 0.0, "isotope": "43Ca", "quadrupole_coupling_size_MHz": 2.19, "highest_NQR_line_MHz": 0.469}, "Ca2": {"Vzz_1e21_V_per_m2": 2.24, "asymmetry": 0.0, "isotope": "43Ca", "quadrupole_coupling_size_MHz": 2.21, "highest_NQR_line_MHz": 0.473}, "N": {"Vzz_1e21_V_per_m2": 0.72, "asymmetry": 0.0, "Vzz_axis": "along c", "isotope": "14N", "quadrupole_coupling_size_MHz": 0.357, "highest_NQR_line_MHz": 0.267}, "F": {"Vzz_1e21_V_per_m2": -1.34, "asymmetry": 0.0}}}, "ground_state": {"method": "r²SCAN", "program": "dft", "energy_above_hull_meV_per_atom": 79, "magnetic_order": "none"}, "notes_on_the_results": {"notes": ["By Löwdin's projections, N's p orbital along the axis of Vzz holds 1.45 electrons, and the two across it 1.45 each on average. These counts move charge from anions to cations, so they compare only between sites with like neighbours, and to about 0.03 electron. In our tests an imbalance of under 0.2 electron followed the gradient poorly.", "The remaining notes are on the crystal's structure and ground state.", "The crystal lies 79 meV per atom above another structure of this formula, one from the Materials Project in space group I4_1/amd."]}, "run_times": {"this_property": ["r²SCAN single point with electric field gradients (4 atoms, 578 k-points): 8 s on 4 vCPUs (Intel Xeon).", "r²SCAN single point (4 atoms, 578 k-points): 9 s on 4 vCPUs (Intel Xeon).", "Together these used 68 vCPU-seconds."]}}